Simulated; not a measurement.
{"formula": "C14H8Ag2N8", "space_group": "P-1", "property": "relaxed structure and formation energy", "method": {"name": "r²SCAN+rVV10", "program": "dft", "known_error": "On molecular and organic crystals with hydrogen in our tests, none with a Hubbard U, it put 14 formation energies 0.1 eV per atom below their measured enthalpies, and made volumes 5% too small, on average. Its competing phases and elements may have used any of our builds. Put on one zero, their energies agreed within 0.13 meV per atom in nine of ten, but about one magnetic run in fifty ended in another state."}, "notes": ["The hull is built from a list of measured and predicted phases of these elements, in the same method. Most of those were relaxed by a learned potential and then loosely by DFT, which in a few left the potential's cell as it was.", "In our tests the cohesive energies of 22 transition metals missed by 0.4 eV per atom on average, and a compound carries its elements' errors in proportion.", "The formation energy leaves out zero-point energy, which matters with so much hydrogen.", "An organic compound can lie far above the hull and still keep, since its bonds change only over high barriers.", "The groups are judged by their atoms' distances, and leave out bonds to metals.", "A label such as C1 counts that element's sites, in the structure's order.", "The formation energy is relative to fcc Ag, graphite, N₂ molecules and H₂ molecules.", "Our list of phases has no other structure of this formula, so none was compared.", "The gap in r²SCAN+rVV10 is typically 20 to 30% too narrow, by our tests."], "values": {"formation_energy_eV_per_atom": 0.164, "energy_above_hull_meV_per_atom": 308, "cohesive_energy_eV_per_atom": 5.19, "band_gap_eV": 1.92, "gap_is_direct": false, "least_direct_gap_eV": 1.95, "density_g_per_cm3": 2.42, "volume_Å3_per_atom": 10.82, "magnetic_order": "none", "covalent_groups_of_non_metals_per_formula_unit": {"C10H8N2": 1, "C2N3": 2}, "dimensions_of_bonding": 2, "is_polar": false, "nearest_neighbours_Å": {"C–H": 1.08, "C–N": 1.17, "C–C": 1.38, "Ag–N": 2.11}, "neighbours": {"Ag": "5 N (2 at 2.11 to 2.18, 1 at 2.57 and 2 at 2.98 Å, the nearest two 164° apart) and 1 Ag at 3.06 Å [1 more N at 3.53 Å]", "C1": "3 C (2 at 1.40 and 1 at 1.47 Å)", "C2 and C5": "1 H at 1.08 Å, 1 N at 1.34 Å and 1 C at 1.38 Å (N–C–C 123°)", "C3 and C4": "1 H at 1.08 Å and 2 C at 1.38 to 1.40 Å (C–C–C 120°)", "C6 and C7": "2 N at 1.17 to 1.29 Å (171 to 173° apart)", "N1": "2 C at 1.34 Å (118° apart) and 1 Ag at 2.18 Å", "N2": "1 C at 1.17 Å and 1 Ag at 2.11 Å (C–N–Ag 170°)", "N3": "1 C at 1.18 Å and 3 Ag (1 at 2.57 and 2 at 2.98 Å)", "N4": "2 C at 1.28 and 1.29 Å (129° apart)", "H1, H2, H3 and H4": "1 C at 1.08 Å"}, "shortest_distances_of_other_pairs_Å": {"Ag–C": 3.04}, "lowest_mixture_of_other_formulas": [{"formula": "C3H6N6", "space_group": "P2_1/c", "share_of_atoms": 0.625, "formation_energy_eV_per_atom": -0.23}, {"formula": "C", "share_of_atoms": 0.312}, {"formula": "Ag", "share_of_atoms": 0.062}], "energy_above_that_mixture_meV_per_atom": 308}, "measured": ["Measured at an unlisted temperature: a = 6.187 Å, b = 7.834 Å, c = 7.965 Å, α = 88.83°, β = 84.09° and γ = 77.54° (Zhang, Acta Crystallographica E, 2009; COD 2224407). The relaxed volume is 7.7% smaller. In the measured cell, the relaxed fractional coordinates put every atom but H within 0.14 Å of its measured place, and every H within 0.26 Å. A measured place of H is often rough, above all where it was found with X-rays, which hardly see H and put it too near the atom that it is bonded to.", "Measured: volume 11.72 Å³/atom (293 K, diffraction)."], "structure": {"cell": {"a": 5.914, "b": 7.44, "c": 8.014, "alpha": 87.75, "beta": 84.53, "gamma": 80.66}, "sites": [["Ag", "2i", 0.1743, 0.1005, 0.3969], ["C", "2i", 0.0232, 0.4583, 0.9171], ["C", "2i", 0.0976, 0.6197, 0.3455], ["C", "2i", 0.1453, 0.5285, 0.1959], ["C", "2i", 0.2389, 0.3605, 0.8654], ["C", "2i", 0.2744, 0.2762, 0.7126], ["C", "2i", 0.2606, 0.9132, 0.0288], ["C", "2i", 0.3188, 0.8368, 0.7489], ["N", "2i", 0.108, 0.282, 0.609], ["N", "2i", 0.222, 0.9946, 0.153], ["N", "2i", 0.3358, 0.849, 0.6017], ["N", "2i", 0.3098, 0.8015, 0.9075], ["H", "2i", 0.2281, 0.6172, 0.4321], ["H", "2i", 0.3161, 0.4525, 0.1681], ["H", "2i", 0.3797, 0.3458, 0.944], ["H", "2i", 0.4401, 0.199, 0.6706]], "relaxed_in": "r²SCAN+rVV10", "before_relaxation": {"source": "a measured one from the Crystallography Open Database", "space_group": "P-1", "cell": {"a": 6.187, "b": 7.834, "c": 7.965, "alpha": 88.83, "beta": 84.09, "gamma": 77.54}, "sites": [["Ag", "2i", 0.1697, 0.1073, 0.3882], ["C", "2i", 0.0215, 0.4574, 0.917], ["C", "2i", 0.0962, 0.6231, 0.342], ["C", "2i", 0.1423, 0.5341, 0.1914], ["C", "2i", 0.2318, 0.3629, 0.8583], ["C", "2i", 0.2646, 0.2791, 0.7053], ["C", "2i", 0.2722, 0.9047, 0.0277], ["C", "2i", 0.3145, 0.8349, 0.7476], ["N", "2i", 0.1043, 0.2832, 0.6043], ["N", "2i", 0.2336, 0.9869, 0.1486], ["N", "2i", 0.3131, 0.8555, 0.605], ["N", "2i", 0.3249, 0.7919, 0.9056], ["H", "2i", 0.211, 0.6175, 0.41], ["H", "2i", 0.2844, 0.4676, 0.1617], ["H", "2i", 0.3503, 0.3566, 0.9228], ["H", "2i", 0.4067, 0.2158, 0.6699]]}}, "notes_on_the_results": {"notes": ["DFT reaches this structure both by itself and after a learned potential has taken the relaxation's first steps. No distortion of lower symmetry was looked for, except any that an order of spins or orbitals brings, so the crystal may be unstable against one.", "Its volume ends 8% smaller than in the measured structure from which it began. The calculation leaves out thermal and zero-point expansion.", "Through its 5 N, Ag shares edges with 2 Ag, and corners with 2 Ag (Ag–N–Ag 166°). That count leaves out C.", "The strongest bonds, judged by their lengths, form layers, and the shortest contact between those is N–H at 2.38 Å. Between atoms other than H it is Ag–N at 2.98 Å.", "No moments survive from a start with parallel spins.", "The band gap is indirect, from the zone-boundary point k = (0.5, 0, 0) to the zone-boundary point k = (0.5, 0.5, 0). The least direct gap lies at the zone-boundary point k = (0.5, 0.5, 0). Here k is in the reciprocal axes of the conventional cell."]}, "run_times": {"relaxation_and_ground_state": ["The learned potential PET-MAD, first guess at the structure, which DFT may not use (32 atoms): 23 s on 4 vCPUs (Intel Xeon).", "r²SCAN+rVV10 single point, 2 runs (32 atoms, spin-polarised): 10 s (24 k-points) and 12 s (32 k-points) on 16 vCPUs (AMD EPYC).", "r²SCAN+rVV10 relaxation, 5 runs (32 atoms): from 10 s (36 k-points, 2 steps) to 29 s (24 k-points, 16 steps) on 16 vCPUs (AMD EPYC), summing to 85 s.", "r²SCAN+rVV10 single point with band energies, 2 runs (32 atoms, 36 k-points): 11 s (bands at 59 k-points) and 18 s (bands at 112 k-points) on 16 vCPUs (AMD EPYC).", "Together these used 38 vCPU-minutes."]}}